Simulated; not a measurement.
{"formula": "AgCd2GaSe4", "space_group": "I-42m", "property": "point defect", "of": {"defect": "Ag on Cd's site"}, "method": {"name": "r²SCAN+rVV10 supercell at one k-point, searched from several starting structures in PBEsol, corrected for its size, and set against HSE06's band edges", "program": "VASP 6.6.1, with our DFT code for the band edges and the permittivity, and pydefect 0.10.1 for the correction", "known_error": "This sort of defect wasn't checked systematically, but donors' levels deeper than 0.1 eV were 0.4 eV from measured ones on average, and anion vacancies' 0.6 eV; formation energies were 0.5 eV off for Schottky and Frenkel pairs, nearly all in halides, and a like calculation of neutral oxygen vacancies was 0.8 eV off."}, "notes": ["Charges from +3 to −3 were calculated, in a supercell of 48 atoms whose images lie 11.2 Å apart. There, at one mean-value k-point, away from Γ, VASP relaxed 18 defect structures with PBEsol, and then, with r²SCAN+rVV10, the best at each charge that the defect held. A relaxation stops, often at its first step in the second functional, once it is predicted to gain under 4 meV more in the first or 8 meV in the second, and that gain is counted. One that runs out of steps may have up to 50 meV left. The size correction (after Kumagai and Oba) uses a static permittivity of 10.1 to 10.2 by axis.", "Where Ag has a partly filled d or f shell, its levels are less sure, since r²SCAN misplaces such a shell.", "The remaining notes are on the crystal's structure and ground state.", "r²SCAN+rVV10 puts Cu's and Ag's filled d levels too high, so such a compound's gap is typically 0.6 to 1.1 eV too narrow, and can close."], "caution": "Some of these results are doubtful; see the notes after them.", "structure": {"cell": {"a": 6.053, "c": 11.533}, "sites": [["Ag", "2a", 0, 0, 0], ["Cd", "4d", 0, 0.5, 0.25], ["Ga", "2b", 0, 0, 0.5], ["Se", "8i", 0.2334, 0.2334, 0.383]], "relaxed_in": "r²SCAN+rVV10", "starting_structure": "a calculated one from the Alexandria database"}, "values": {"host_band_gap_eV": 1.44, "stable_charges": [0, -1], "transition_levels": [{"charges": "0/-1", "above_valence_band_eV": 0.51, "below_conduction_band_eV": 0.93}], "formation_energy_with_fermi_level_at_valence_band_top_eV": {"0": 0.6, "-1": 1.11}, "formation_energy_with_fermi_level_in_mid_gap_eV": 0.39, "growth_for_these_energies": {"favours_the_defect": "most", "chemical_potentials_from_elements_at_0_K_eV": {"Ag": -0.16, "Cd": -1.4}, "in_equilibrium_with": ["solid CdSe from the Materials Project", "solid AgGaSe₂ from the Materials Project", "solid AgSe₂ (structure by analogy)", "solid Ag₉GaSe₆ from the Materials Project"]}, "opposite_growth": {"chemical_potentials_from_elements_at_0_K_eV": {"Ag": 0.0, "Cd": -1.01}, "in_equilibrium_with": ["elemental Ag", "solid AgGaSe₂ from the Materials Project", "solid CdGa₂Se₄ from the Materials Project"], "adds_to_formation_energy_eV": 0.23}, "unpaired_electrons": {"0": 1, "-1": 0}}, "ground_state": {"method": "r²SCAN+rVV10", "program": "our DFT code", "energy_above_hull_meV_per_atom": 2, "magnetic_order": "none"}, "notes_on_the_results": {"notes": ["Aligned by the mean electrostatic potential, HSE06's valence-band top lies 0.33 eV below r²SCAN+rVV10's, and its conduction-band bottom 0.26 eV above r²SCAN+rVV10's, whose gap is 0.85 eV with the supercell's settings. Unless it is said below, a deep level stays put while those edges move, so its depth changes by that edge's shift.", "At a charge of −1, it has 4 Se at 2.60 Å, where Cd had 4 Se at 2.64 Å. At a charge of 0, with one unpaired electron and 56% of the atoms' spin on three Ag and four Se, it has 4 Se at 2.59 Å, where Cd had 4 Se at 2.64 Å.", "These energies put the crystal 2 meV per atom above its competing phases of other formulas, which is within the functional's error, so it is taken as level with them, which narrows the chemical potentials' range or fixes them.", "The following capture's numbers are only for information, and aren't settled, since its level may in truth be shallow. At a charge of 0 the defect can capture an electron from the conduction-band bottom, which frees 0.93 eV. The atoms then move, by 1.1 amu^½ Å in mass-weighted distance, and give 0.10 eV to phonons, so the emission peaks at 0.83 eV. Of that relaxation, 0.07 eV is the correction for the cell's size, mostly for the ions' polarisation beyond it. The motion and its forces are only those within the cell. They relax too little within the cell for the phonons' energy to be told from noise, but by a classical estimate the band is 0.17 eV wide at half its height at 300 K. As it came, that energy is 24 meV, for a Huang–Rhys factor of 4.2, which is only for information. The two states' parabolas cross 1.7 eV up, which is the classical barrier to capture without light. Any error in HSE06's gap passes into these energies.", "These further numbers aren't settled. At a charge of 0 the search for a trapped hole found one that is bound by 0.48 eV, but only 18% of it lies on its leading atom. The distortion that traps the hole costs 0.12 eV, so that its light would peak at 0.85 eV.", "These numbers aren't settled, and are only for information. With the Fermi level at the valence-band top, the formation energy came out at 1.63 eV at a charge of +2 and 1.12 eV at +1.", "With the Fermi level at the valence-band top, the formation energy is 2.37 eV at a charge of +3. By these runs that charge is never stable, and in a larger cell the defect may not keep it.", "With the Fermi level less than 0.33 eV below the conduction-band bottom its energy is below zero, so it would form until it had pushed the Fermi level back.", "The depth of the level (0/−1) is nearly all the valence-band top's move to HSE06's and the size correction, so it may in truth be shallow. Only the nearest neighbours are listed, so longer bonds may be left out."]}, "run_times": {"this_property": ["Our DFT code, r²SCAN single point, 2 runs (8 atoms): 9 s (75 k-points) and 14 s (200 k-points) on 4 vCPUs (AMD EPYC).", "Our DFT code, r²SCAN single point with band energies, 3 runs (8 atoms, 5×5×5 k-mesh): from 10 s (bands at 3 k-points) to 25 s (bands at 70 k-points) on 4 vCPUs (AMD EPYC), summing to 47 s.", "Our DFT code, HSE06 single point with band energies (8 atoms, 75 k-points, bands at 1 k-point): 47 s on 16 vCPUs (AMD EPYC).", "Our DFT code, r²SCAN DFPT Γ-point phonons, permittivity and Born charges with their ground state (8 atoms, 5×5×5 k-mesh, further k-points of its own for the field's response): 67 s on 16 vCPUs (AMD EPYC).", "pydefect, finite-size charge corrections, 26 runs: 2 to 3 s each on 4 vCPUs, summing to 64 s.", "Its runs, timed or not, include those on the perfect crystal, and any on an element, but not those behind its hull of competing phases."]}}